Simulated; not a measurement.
{"formula": "TiMn3Co4", "space_group": "Im-3m", "property": "magnetic moments under pressure", "method": {"name": "r²SCAN, from cells of slightly less and more volume with the shape and atoms relaxed, at 0 K", "program": "dft", "known_error": "In our tests of r²SCAN on three strongly magnetic metals, the net moment's fall with pressure was within 12% of the measured one in two of them, but three times too small in YFe₂, and in 29 crystals whose d ln m/d ln V was 1 or more, another meta-GGA found no magnetic order in half, and typically differed by a factor of two in the rest."}, "notes": ["r²SCAN can give V, Cr or Mn moments that are too large, or that the real metal lacks, and may then make it far too soft. In one test, on ten metals in which a third or more of the atoms were of those elements and had at least 1 μB, three bulk moduli were 24 to 43% below the measured ones, and the rest within 18%.", "The remaining notes are on the crystal's structure and ground state.", "r²SCAN puts the magnetic metals Cr, Fe and Co too low in energy beside many of their compounds, so one that has been made can seem unstable, most of all where that element is among its competing phases.", "r²SCAN can give a metal moments that are too large, or that the real one lacks, and can choose the wrong order.", "r²SCAN's large moments on Mn made several metals' volumes over 5% too large in our tests."], "structure": {"cell": {"a": 5.766}, "sites": [["Ti", "2a", 0, 0, 0], ["Mn", "6b", 0, 0.5, 0.5], ["Co", "8c", 0.25, 0.25, 0.25]], "relaxed_in": "r²SCAN", "starting_structure": "a calculated one from the Alexandria database"}, "values": {"log_moment_slope_with_log_volume": 0.54, "hydrostatic_bulk_modulus_GPa": 186}, "ground_state": {"method": "r²SCAN", "program": "dft", "energy_above_hull_meV_per_atom": 6, "magnetic_order": "ferrimagnetic"}, "notes_on_the_results": {"notes": ["With 2% less and more volume (steps of 0.02 in ln V), and the shape and atoms relaxed, in the same magnetic order, the pressure changes by +3.90 and −3.54 GPa, which is a bulk modulus of 186 GPa.", "The integral of the spin density's size, which is 2.15 μB per atom, changes by −1.07% when squeezed and by +1.09% when stretched, so d ln m/d ln V is 0.54. The net moment changes by −0.019 and +0.021 μB per formula unit."]}, "run_times": {"this_property": ["r²SCAN relaxation in a fixed cell, 3 runs (8 atoms, 10×10×10 k-mesh, spin-polarised, 1 step): 7 s each on 16 vCPUs (AMD EPYC), summing to 21 s."]}}